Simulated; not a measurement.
{"formula": "SrY2Si3O10", "space_group": "P2_1/m", "property": "vacancy", "of": {"defect": "O vacancy", "site": ["O", "4f", 0.4465, 0.1396, 0.1791], "charge": 0}, "method": {"name": "r²SCAN supercell, relaxed in a fixed cell", "program": "dft", "known_error": "In 25 pure metals the vacancy's energy was 0.3 eV from the measured one on average and up to 1.1 eV off, and O's in twelve oxides 0.8 eV and up to 1.9; no alloy or metallic compound was checked, and of magnetic compounds only two oxides, whose O vacancies were 0.3 and 0.9 eV too high."}, "notes": ["It is in a supercell of 128 atoms that repeats every 11.1 Å.", "In the compound the chemical potential of O is at most its element's, and wherever it is lower, the vacancy costs less by as much.", "Only the neutral defect was calculated, though in a crystal with a gap a charged one may cost less.", "An element's sites are numbered in the order in which the structure lists them.", "The remaining notes are on the crystal's structure and ground state.", "The gap in r²SCAN is typically 20 to 30% too narrow, by our tests."], "caution": "The crystal's structure or ground state is in some doubt; see the notes after the results.", "structure": {"cell": {"a": 5.432, "b": 11.851, "c": 6.819, "beta": 105.75}, "sites": [["Sr", "2e", 0.2293, 0.25, 0.5149], ["Y", "4f", 0.171, 0.5967, 0.184], ["Si", "2e", 0.4092, 0.25, 0.0275], ["Si", "4f", 0.3005, 0.5596, 0.7028], ["O", "2e", 0.1203, 0.25, 0.878], ["O", "2e", 0.6171, 0.25, 0.8968], ["O", "4f", 0.1156, 0.5465, 0.8548], ["O", "4f", 0.1476, 0.6243, 0.4987], ["O", "4f", 0.4213, 0.0605, 0.6696], ["O", "4f", 0.4465, 0.1396, 0.1791]], "relaxed_in": "r²SCAN", "starting_structure": "a guess, made by putting other elements into a known structure and scaling its cell"}, "values": {"formation_energy_with_its_atom_put_in_its_element_eV": 5.95, "the_same_with_no_atom_moved_eV": 6.67, "element_as": "O₂ molecules", "change_of_net_moment_muB": 0.0}, "ground_state": {"method": "r²SCAN", "program": "dft", "energy_above_hull_meV_per_atom": 9, "magnetic_order": "none"}, "notes_on_the_results": {"notes": ["Of the sites that DFT relaxed, the cheapest is O6.", "Relaxing moves the nearest atoms: 2 Si by 0.23 Å inwards. The distances that shorten by 0.4 Å or more, to under 3.6 Å, are 1 Si–Si from 3.06 to 2.50 Å, 2 O–Si from 3.80 to 3.35 Å and 1 O–O from 3.86 to 3.40 Å.", "The crystal's gap in r²SCAN is 5.40 eV, and the vacancy leaves 2.0 electrons in it, about 0.7 eV above the valence band.", "A learned potential (PET-OMat) gave DFT its first guesses, and found no other low minimum by pushing the atoms around this vacancy. From the undistorted crystal, DFT reached the same energy. Also relaxed: O5, 0.13 eV higher (its largest move is Si's 0.21 Å and its highest filled level lies about 2.0 eV above the valence band); O4, 0.17 eV higher (its largest move is Si's 0.23 Å and its highest filled level lies about 2.0 eV above the valence band); O2, 0.29 eV higher (its largest move is Si's 0.20 Å and its highest filled level lies about 1.5 eV above the valence band); O1, 0.46 eV higher; O3, 0.52 eV higher.", "The remaining notes are on the crystal's structure and ground state.", "The crystal lies 9 meV per atom above another structure of this formula, a measured one (COD 9016530) in space group P-1."]}, "run_times": {"this_property": ["The learned potential PET-OMat, relaxations of a supercell with a vacancy (127 atoms, 6 defect positions): 3.6 min on 16 vCPUs (Intel Xeon).", "r²SCAN relaxation in a fixed cell, 8 runs (4 k-points): from 28 s (128 atoms, 5 steps) to 76 s (127 atoms, 6 steps) on 16 vCPUs, summing to 6.0 min.", "r²SCAN single point, 23 runs: from 16 s (127 atoms, 4 k-points) to 86 s (127 atoms, 4 k-points, spin-polarised) on 16 vCPUs, summing to 18 min.", "r²SCAN single point (32 atoms, 16 k-points): 23 s on 4 vCPUs (Intel Xeon).", "Together these used 7.5 vCPU-hours.", "Its runs, timed or not, include those on the perfect crystal, but not any shared ones behind its element's energy."]}}